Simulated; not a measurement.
{"formula": "RbMnBi", "space_group": "P4/nmm", "property": "effective masses", "method": {"name": "r²SCAN+rVV10 without spin–orbit coupling or phonons, as the bare bands' conductivity masses, averaged over each edge's carriers at 300 K", "program": "The DFT code and BoltzTraP2 26.3.1", "known_error": "We have no test on magnets, whose masses depend strongly on the functional."}, "notes": ["A carrier's mass is the harmonic mean over directions.", "The distance to the next band is the least at one k-point, among the states within 0.1 eV of the edge.", "Spin–orbit coupling on its heavy atoms can change the masses markedly.", "Spin–orbit coupling splits a degenerate valence top, and can make the holes' density-of-states mass lighter.", "The moments are held in their order, which a real crystal may have lost at 300 K. Another order, even of nearly the same energy, can halve or double a heavy mass.", "Values are capped at 50 mₑ. A heavier mass is only rough, and the interpolation's noise can make it far too light.", "The remaining notes are on the crystal's structure and ground state.", "The ground state's two gaps alone don't show whether spin–orbit coupling has inverted the bands.", "Without spin–orbit coupling, the gap in r²SCAN+rVV10 of a compound of Pb, Bi or Po can be far wider than the real one, as it is in PbTe and Bi₂Te₃.", "With spin–orbit coupling a gap in r²SCAN+rVV10 is usually too narrow, unless the bands are inverted, so it needn't be nearer the real one than the gap without.", "r²SCAN+rVV10 can choose the wrong magnetic order, or give one to a crystal that really has none."], "values": {"electron_mass_mₑ": 0.15, "electron_masses_by_direction_mₑ": {"in the ab plane": 0.14, "along c": 0.18}, "electron_density_of_states_mass_mₑ": 0.14, "effective_density_of_conduction_states_at_300_K_per_cm3": 1.3e+18, "distance_to_the_next_conduction_band_of_its_spin_eV": 0.35, "hole_mass_mₑ": 0.7, "hole_masses_by_direction_mₑ": {"in the ab plane": 0.47, "along c": "over 50"}, "hole_density_of_states_mass_mₑ": 2.4, "effective_density_of_valence_states_at_300_K_per_cm3": 9.3e+19, "distance_to_the_next_valence_band_of_its_spin_eV": 0.0}, "structure": {"origin_choice": 2, "cell": {"a": 4.796, "c": 8.574}, "sites": [["Rb", "2c", 0.25, 0.25, 0.349], ["Mn", "2a", 0.75, 0.25, 0], ["Bi", "2c", 0.25, 0.25, 0.8129]], "relaxed_in": "r²SCAN+rVV10", "starting_structure": "a calculated one from the Materials Project"}, "ground_state": {"method": "r²SCAN+rVV10", "program": "dft", "energy_above_hull_meV_per_atom": 0, "magnetic_order": "antiferromagnetic"}, "notes_on_the_results": {"notes": ["Holes: 0.47 mₑ in the ab plane and 68 along c, with a harmonic mean of 0.70. Their density-of-states mass, with all bands and valleys, is 2.40 mₑ. Two bands of one spin meet at the edge, to within 5 meV.", "The magnetic cell is twice as large as the crystal's primitive cell. That folds the bands, so the next band can be the same one, brought from another wavevector."]}, "run_times": {"this_property": ["r²SCAN+rVV10 single point with band energies, 7 runs (12 atoms, 128 k-points, spin-polarised): from 10 s (bands at 1 k-point) to 42 s (bands at 320 k-points) on 16 vCPUs (AMD EPYC), summing to 3.1 min.", "BoltzTraP2, band interpolation and Boltzmann transport (12 atoms, 14 bands, 423 irreducible k-points): 11 s on 4 vCPUs (AMD EPYC).", "Together these used 50 vCPU-minutes."]}}